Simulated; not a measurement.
{"formula": "SmRuSi", "space_group": "P4/nmm", "property": "optical response and colour of a metal", "method": {"name": "r²SCAN", "program": "our DFT code", "known_error": "In our tests on 21 metals, its reflectance near 633 nm missed the measured one by 4 percentage points in the median, but by 19 to 28 in copper, TiN and AuAl₂, and in an earlier test by 38 in VN."}, "notes": ["The spectrum is that of independent particles, without local fields or spin–orbit coupling. The free electrons' damping isn't calculated, but taken as 0.1 eV. The transitions between bands are smeared by 0.1 eV, and their lifetimes, which would smooth peaks and dips, are left out.", "A reflectance is a flat surface's at normal incidence, and the colour is that of its mirror reflection in daylight. They and ε are means over polarisations. The film is free-standing and has that mean ε, and the sunlight is AM1.5G. The sphere is far smaller than the wavelength, and a value for a range is a mean over photon energy. The dip is the lowest clear local minimum from 390 to 750 nm, and its place is only rough.", "The 4f electrons of Sm are held in the core, so every transition from or to them is missing.", "The lowest plasmon is taken as the first energy at which ε₁ rises through zero with an ε₂ under 2, or under 5 if that zero is sharp. The strongest peak of energy loss can lie far higher. Over 8 eV ε₁ often grazes zero, so the plasmon can be many eV wide, and another zero could have counted. Its energy hasn't been tested against measurement.", "The remaining notes are on the crystal's structure and ground state.", "Sm is calculated as trivalent, with its 4f electrons held in the core, so their moment and levels are left out. Its PAW file is pslibrary's, regenerated with an added f projector that was set by agreement with VASP."], "caution": "The crystal's structure or ground state is in some doubt; see the notes after the results.", "structure": {"origin_choice": 2, "cell": {"a": 4.217, "c": 6.736}, "sites": [["Sm", "2c", 0.25, 0.25, 0.3189], ["Ru", "2a", 0.75, 0.25, 0], ["Si", "2c", 0.25, 0.25, 0.8216]], "relaxed_in": "r²SCAN", "starting_structure": "a measured one from the Crystallography Open Database"}, "values": {"unscreened_plasma_energy_of_free_electrons_eV": 3.33, "least_unscreened_plasma_energy_over_polarisations_eV": 3.16, "polarisation_of_plasmon_and_onset": "along c", "lowest_plasmon_eV": 16.35, "interband_onset_eV": null, "reflectance_percent": {"450 nm": 46, "550 nm": 46, "633 nm": 40, "650 nm": 42}, "permittivity_at_633_nm": {"ε1": 6.3, "ε2": 13}, "dip_in_reflectance": {"wavelength_nm": 620, "reflectance_percent": 40}, "interband_ε2": {"0.5 eV": 56, "0.75 eV": 25, "1 eV": 17, "1.25 eV": 19, "1.5 eV": 14, "2 eV": 13, "3 eV": 8.8, "5 eV": 11}, "colour_CIELAB": {"L*": 73, "a*": -5, "b*": -1, "C*": 5}, "sunlight_absorbed_by_an_opaque_piece_percent": 50, "daylight_through_a_10_nm_film_percent": 28, "width_of_hyperbolic_range_eV": 0.0, "absorption_of_a_small_sphere_in_water_um2_per_um3": {"400 to 700 nm": 17, "700 to 1350 nm": 7.1}, "mean_interband_ε2_from_800_to_2500_nm": 24}, "ground_state": {"method": "r²SCAN", "program": "our DFT code", "energy_above_hull_meV_per_atom": 0, "magnetic_order_without_4f_moments": "none"}, "notes_on_the_results": {"notes": ["The free electrons' plasma energy is 3.33 eV (3.2 across c and 3.6 along c). The plasmon is given for light polarised along c, where the crystal conducts best. That polarisation's ε₁ first rises through zero at 1.91 eV, but with an ε₂ of 5.9 that is too damped to count as a plasmon. The lowest zero that is sharp, or has little loss, is the plasmon at 16.35 eV.", "Up to 8 eV, the mean ε₂ of the transitions between bands has local peaks of 17 at 2.3 eV and 12 at 4.8 eV. For light polarised along c, the ε₂ of the transitions between bands is already over 1 at 0.3 eV, the lowest energy that is looked at, so no onset is given. A clear window, in which it stays under 1 just above the plasmon, is looked for only where the plasmon lies under 5 eV.", "At 633 nm, by axis, ε is 8.7 + 17i across c and 1.4 + 5.8i along c. Depending on the polarisation, it reflects 46% across c and 29% along c, a contrast of 17 points.", "Between 0.5 and 5 eV, a small sphere of it in water absorbs with its most prominent peak at 3.64 eV, where its cross-section for each volume is 36 μm² per μm³ and ε is 0.26 + 7.5i for the polarisation that absorbs most. By 5 eV that cross-section has risen further, to 43. The sphere's plasmon needs ε₁ near −3.5 and a small ε₂.", "From 0.92 eV to 1.90 eV, ε₁ is negative for one polarisation and positive for another, and that is the widest of several such stretches. But to count as hyperbolic it has to be larger in size than ε₂ in both, and no such range is 0.05 eV wide. Within that stretch it comes nearest at 1.70 eV, where ε is 9.1 + 16i across c and −4.8 + 8.2i along c.", "The remaining notes are on the crystal's structure and ground state.", "Learned potentials relaxed some other structures of this formula and put them higher, and DFT didn't calculate them, so one may still be lower."]}, "run_times": {"this_property": ["Our DFT code, r²SCAN single point with independent-particle optics (6 atoms, 500 k-points, 55 empty bands): 7.1 min on 4 vCPUs (Intel Xeon)."]}}